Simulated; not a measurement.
{"formula": "K2PaUSe4", "space_group": "P2/m", "property": "plasma frequency and Fermi velocity", "method": {"name": "r²SCAN+rVV10", "program": "The DFT code and BoltzTraP2 26.3.1", "known_error": "In our tests on 28 metals, its plasma frequencies missed the measured ones by 13% in the median and were mostly too high, most of all in the magnets Fe and FeSn, at 1.7 and 2.6 times the measured."}, "notes": ["BoltzTraP2 interpolated the bands from 336 irreducible k-points. The sums over the Fermi surface are at 300 K, without spin–orbit coupling. The plasma frequency is Drude's, unscreened. All electrons are taken to have one mean free path λ, which isn't calculated. Correlations that make electrons heavier are left out.", "In reality an actinide's 5f bands are much changed by spin–orbit coupling and by correlation, which are left out, so these figures are only a rough guide wherever those bands reach the Fermi level.", "These are the figures of the magnetic order that is given, and can change much with that order.", "The remaining notes are on the crystal's structure and ground state.", "Few compounds of Pa have been made, so a missing competing phase is likelier than usual.", "A partly filled 5f shell has several states in r²SCAN, and a calculation can end in one that is up to 0.1 eV per atom above the lowest, with another gap and another ranking of the magnetic orders.", "The ground state's moments on protactinium and uranium are the spins alone, without the orbital moments that spin–orbit coupling brings. The real moments on protactinium and uranium, and their order, may be quite different, or they may vanish.", "r²SCAN puts the filled 5f levels of protactinium and uranium too high and the empty ones too low, which can close a gap.", "r²SCAN+rVV10 can give a metal moments that are too large, or that the real one lacks, and can choose the wrong order."], "caution": "Some of these results are doubtful; see the notes after them.", "structure": {"cell": {"a": 7.284, "b": 4.159, "c": 8.077, "beta": 107.07}, "sites": [["K", "1a", 0, 0, 0], ["K", "1e", 0.5, 0.5, 0], ["Pa", "1f", 0, 0.5, 0.5], ["U", "1g", 0.5, 0, 0.5], ["Se", "2m", 0.237, 0, 0.7161], ["Se", "2n", 0.2572, 0.5, 0.2838]], "relaxed_in": "r²SCAN+rVV10", "starting_structure": "a calculated one from the Alexandria database"}, "values": {"plasma_frequency_eV": 1.06, "rms_fermi_velocity_1e5_m_per_s": 1.92, "resistivity_times_mean_free_path_1e-16_ohm_m2": 90.3, "lowest_plasma_frequency_eV": 0.13, "highest_plasma_frequency_eV": 1.36, "resistivity_times_mean_free_path_along_best_axis_1e-16_ohm_m2": 55.1, "resistivity_times_mean_free_path_along_worst_axis_1e-16_ohm_m2": null}, "ground_state": {"method": "r²SCAN+rVV10", "program": "dft", "energy_above_hull_meV_per_atom": 14, "magnetic_order": "antiferromagnetic", "kind_of_order_is_decided_in_this_method": false}, "notes_on_the_results": {"notes": ["The plasma frequency is 1.36 eV along a, 1.22 along b and 0.13 normal to the ab plane, with a root mean square of 1.06. On their own k-mesh, these sums have 0.34 states per eV and atom at the Fermi level.", "The resistivity times λ is 55.1 × 10⁻¹⁶ Ω m² along a, 67.2 along b and 5500 normal to the ab plane, with a harmonic mean of 90.3. A product of over 999 isn't given as a value, since it is only rough, and the k-mesh's noise can make it far too low.", "A plasma frequency under 0.2 eV may be mostly the k-mesh's noise.", "The remaining notes are on the crystal's structure and ground state.", "The magnetic order is undecided, since the lowest states are too close to rank with confidence."]}, "run_times": {"this_property": ["r²SCAN+rVV10 single point with band energies, 5 runs (16 atoms, 192 k-points, spin-polarised): from 2.3 min (bands at 52 k-points) to 5.9 min (bands at 126 k-points) on 16 vCPUs, summing to 20 min.", "BoltzTraP2, band interpolation and Boltzmann transport, 3 runs (16 atoms, 14 bands): from 3 s (52 irreducible k-points) to 4 s (336 irreducible k-points) on 4 vCPUs (AMD EPYC), summing to 10 s.", "Together these used 5.4 vCPU-hours."]}}